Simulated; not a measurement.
{"formula": "Sr3Cu2Al7", "space_group": "R-3m", "property": "electric field gradients and quadrupole couplings", "method": {"name": "r²SCAN", "program": "dft", "known_error": "In our tests on 74 crystals, 83 quadrupole couplings of various elements lay typically 10% from the measured ones, and within 25% four times in five, though small ones can be far off."}, "notes": ["The gradients are for atoms at rest. Vzz is the tensor's principal value of largest size. A coupling is the size of eQVzz/h, for the isotope's tabulated quadrupole moment Q (Stone, IAEA, INDC(NDS)-0833, 2021). A site's number counts its element's sites in the structure's order."], "caution": "Some of these results are doubtful; see the notes after them.", "values": {"sites": {"Sr1": {"Vzz_1e21_V_per_m2": 5.0, "asymmetry": 0.0, "isotope": "87Sr", "quadrupole_coupling_size_MHz": 36.8, "highest_NQR_line_MHz": 6.14}, "Sr2": {"Vzz_1e21_V_per_m2": -1.0, "asymmetry": 0.0, "isotope": "87Sr", "quadrupole_coupling_size_MHz": 7.35, "highest_NQR_line_MHz": 1.22}, "Cu": {"Vzz_1e21_V_per_m2": -1.03, "asymmetry": 0.0, "Vzz_axis": "along c", "isotope": "63Cu", "quadrupole_coupling_size_MHz": 5.48, "highest_NQR_line_MHz": 2.74}, "Al1": {"Vzz_1e21_V_per_m2": 0.87, "asymmetry": 0.0, "isotope": "27Al", "quadrupole_coupling_size_MHz": 3.09, "highest_NQR_line_MHz": 0.928}, "Al2": {"Vzz_1e21_V_per_m2": -0.82, "asymmetry": 0.83, "isotope": "27Al", "quadrupole_coupling_size_MHz": 2.9, "highest_NQR_line_MHz": 0.79}}}, "structure": {"cell": {"a": 5.721, "c": 26.325}, "sites": [["Sr", "3a", 0, 0, 0], ["Sr", "6c", 0, 0, 0.1432], ["Cu", "6c", 0, 0, 0.3352], ["Al", "3b", 0, 0, 0.5], ["Al", "18h", 0.1652, 0.8348, 0.2586]], "relaxed_in": "r²SCAN", "starting_structure": "a calculated one from the Alexandria database"}, "ground_state": {"method": "r²SCAN", "program": "dft", "energy_above_hull_meV_per_atom": 26, "magnetic_order": "none"}, "notes_on_the_results": {"notes": ["By Löwdin's projections, Cu's d orbitals hold 9.72 electrons, and dxy + dx²−y² − (dxz + dyz)/2 − dz² is +0.06, with z along the axis of Vzz. These counts move charge from anions to cations, so they compare only between sites with like neighbours, and to about 0.03 electron. A positive imbalance makes Vzz more positive, but uneven p orbitals, which aren't counted, often outweigh it.", "At Sr1, Sr2, Al1 and Al2, a coarser mesh of k-points may change the gradient by up to a quarter, or by 0.04 × 10²¹ V/m² where it is small.", "Where the asymmetry is near 1, Vzz's sign and axis say little."]}, "run_times": {"this_property": ["r²SCAN single point with electric field gradients (12 atoms, 864 k-points): 8 s on 16 vCPUs (AMD EPYC).", "r²SCAN single point with electric field gradients (12 atoms, 392 k-points): 13 s on 4 vCPUs (AMD EPYC).", "r²SCAN single point (12 atoms, 392 k-points): 21 s on 4 vCPUs (AMD EPYC).", "Together these used 4.4 vCPU-minutes."]}}